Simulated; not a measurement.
{"fragment": "CoCl2", "formula": "CoCl2", "covered_by": "Co*, 24 in the cell, or 20.5 a nm²", "face": "CoSi(100)", "about": "Part of a network of reactions for the thermal atomic layer deposition of CoSi on itself. The slab was cut from the crystal at rev-vdW-DF2's lattice (a = 4.419 Å), and is 7.5 Å thick, with its lowest 50% of atoms held and Co and Si outermost. In rev-vdW-DF2 it had the lowest surface energy, by only 1 to 3%, of 29 endings of 6 low-index faces that aren't polar, each in its smallest cell, at chemical potentials midway between those of the film's equilibria with its two neighbouring solids. In rev-vdW-DF2's tests of this slab with Cl, CO and an adatom, a finer k-mesh than the energies' moved an energy of adsorption by up to 0.008 eV (0.5%), a wider cell (where the site was the same) by 0.005 eV (0.3%), and more held layers by 0.01 eV (0.7%), where the percentages are of those energies' mean size. The clean slab has no moment in rev-vdW-DF2, but r²SCAN+rVV10 has a magnetic state that is 20 meV an atom lower, which isn't used.", "method": "Plane-wave PAW DFT in our DFT code. rev-vdW-DF2 made the structures and vibrations, from starts that learned potentials proposed, and r²SCAN+rVV10, optB88-vdW and RPBE are single points on those structures. optB88-vdW is close kin to rev-vdW-DF2, so their agreement shows little. RPBE has no dispersion, so it binds large fragments too weakly, to the slab and to each other. A star marks what is adsorbed. Energies are electronic, with no zero-point energy unless they say so. PET-MAD ran with D3 dispersion. The slab is Co48Si48, with its lowest 48 atoms held, in a cell of 1.17 nm² by 25 Å, with a dipole correction. Its k-mesh is 2×2 shifted for structures and 3×3 for energies, which are extrapolated from a Gaussian smearing of 0.2 eV. Each energy had a search for lower electronic states. rev-vdW-DF2's also tested for a magnet, and the other methods have spin only where it found one. In a bond or a structure the slab's atoms are marked (s) and the layer's (l), and z is from the slab's highest atom under the layer alone. Atoms count as bonded within 1.22 times the sum of their covalent radii plus 0.1 Å, and hollows of different stacking aren't told apart. Wavenumbers are with the slab held still, so by the reduced mass the stretch of a bond to one of its atoms is too low, by up to about half where that atom is much the lighter. The layer is held still too, so the stretch of a heavy atom's bond to one of its light atoms can be several times too low. The layer serves as the surface. Its atoms stay near their places in the lowest arrangement found in which all touch the slab, and none of the slab's moves by over about 1.8 Å. Each energy is taken against that layer alone. Whatever the equation names is added to the whole layer. Whether such a layer would form, or last at a process's temperature, isn't tested here.", "the_layer_alone_in_rev-vdW-DF2": {"copies_by_their_bonds": {"Co to 1 Co and 1 Si": 12, "Co to 2 Co and 3 Si": 6, "Co to 3 Co and 2 Si": 6}, "contacts_of_bonding_length_between_copies": {"Co–Co": 72}}, "known_errors": ["Against 9 binding energies of H, O and small molecules on Ru, Rh and Ir, derived from measurements, the mean absolute error was 0.33 eV (29% of the mean size) in rev-vdW-DF2, 0.49 (43%) in r²SCAN+rVV10, 0.33 (29%) in optB88-vdW and 0.29 (25%) in RPBE. In rev-vdW-DF2, all of them were too strong. RPBE's error is mostly that of NH₃ and two alkanes, which it binds too weakly or not at all. In rev-vdW-DF2, 7 differences between them of over 0.2 eV (0.61 on average) were 25% off, and 100% had the right sign. So rev-vdW-DF2 missed our pass mark (0.2 eV and 25%, with differences under 50% off and 85% right in sign). Trends between faces are barely tested. No measured case had a halogen, a precursor or a large ligand, or was on Mo or a compound.", "In all 26 whole reactions that were checked against tabulated enthalpies (of metal halides, carbonyls and RuO₄), all four methods put the way from the gaseous precursor to the film too far uphill, by a mean 1.6 to 1.9 eV a molecule (47% to 57% of the mean size). Their spread doesn't show this error, and how it's shared among the steps is unknown.", "That check is of clean faces. Among spectators only two values were checked, water's binding among O on Ru and CO's barrier to burning among O on Rh (with 0.44 of a layer, against the measured 0.5), and the mean absolute error was 0.18 eV (20% of the mean size) in rev-vdW-DF2, 0.33 (37%) in r²SCAN+rVV10, 0.18 (21%) in optB88-vdW and 0.27 (30%) in RPBE. These are too few for a pass.", "A lower arrangement may exist. A fragment that is no step's reactant has seldom had such a start.", "Of 161 random states and tops on covered faces, a search twice as long from another seed found one lower by over 0.1 eV for 29 (18%), by 1.12 eV at most, and only a higher one for 25. It found one for 1 of the 2 that had none.", "In 14 random cases with no spin in the narrower cells, VASP's r²SCAN+rVV10 gave the saddles' heights over their two ends within 0.008 eV of this program's on average (1.0% of their mean size), and 0.04 eV at worst."], "search": "The learned potential PET-MAD relaxed 112 starts, and then 64 changes to the lowest. The starts brought the free molecule down onto the layer, and as that could bond its centre to the surface, 48 more were docked. Another learned potential relaxed the lowest again, with more starts. DFT relaxed 5 of the proposed structures.", "reaction": "CoCl2(g) → CoCl2*", "its_energy_eV": {"covered": {"rev-vdW-DF2": -4.44, "optB88-vdW": -4.28, "RPBE": -2.88, "range": "1.56 eV, 40% of their mean size (0.16 eV without RPBE)", "signs": "agree"}, "clean": {"rev-vdW-DF2": -3.98, "optB88-vdW": -3.85, "RPBE": -2.61}}, "rise_from_the_clean_face_eV": {"rev-vdW-DF2": -0.46, "optB88-vdW": -0.43, "RPBE": -0.27, "range": "0.19 eV, 49% of their mean size (0.03 eV without RPBE)", "signs": "agree"}, "in_rev-vdW-DF2": {"bonded": "Co to 5 Co; Cl to 2 Co (×2)", "bonded_on_the_clean_face": "Co to 3 Co and 2 Si; Cl to 1 Co (×2)", "bonds_to_the_slab_Å": {"Co1–Co(l)": [2.32, 2.37, 2.4, 2.44, 2.69], "Cl2–Co(l)": [2.26, 2.4], "Cl3–Co(l)": [2.31, 2.35]}, "own_bonds_Å": {"Co1–Cl2": 2.33, "Co1–Cl3": 2.26}, "bader_charge_e": -0.64, "bader_charges_e": {"Co1": 0.39, "Cl2": -0.51, "Cl3": -0.51}, "work_function_eV": {"the_layer_alone": 5.01, "with_it": 4.99}, "moment_of_the_cell_μB": {"the_layer_alone": 41.32, "with_it": 41.97}, "wavenumbers_cm-1": "85 111 112 126 152 184 198 235 293", "structure_Å": "Co1 0.00 0.00 3.24; Cl2 -1.72 -1.32 4.08; Cl3 1.14 1.71 4.19; Co(l) -0.07 2.23 2.24; Co(l) -1.41 0.49 1.39; Co(l) -0.79 -1.97 2.12; Co(l) 2.21 1.14 2.22; Co(l) 0.81 -0.54 1.13; Co(l) -3.15 -0.96 2.19"}, "doubts": ["Some of these results are doubtful; see the notes after them."], "notes_on_the_results": {"doubts": ["CoCl2* has a moment, but r²SCAN+rVV10 would make the whole slab a magnet. So that method ran without spin, and its energy includes rev-vdW-DF2's change with spin, of -4.95 eV.", "On PET-MAD 22 of 112 starts of CoCl2* broke up, so it may split as it lands. Its state is only the lowest that stayed whole.", "The layer alone has a moment, but r²SCAN+rVV10 would make the whole slab a magnet. So that method ran without spin, and its energy includes rev-vdW-DF2's change with spin, of -4.89 eV."]}, "run_times": ["a search for a fragment's layers with the learned potential PET-MAD (124 atoms): 4,373 s on 16 vCPUs (AMD EPYC).", "anneals by molecular dynamics, and relaxations with a learned potential, and not DFT (120 atoms): 119 s on one shared H100.", "relaxations with a learned potential, and not DFT, 2 runs (120 to 123 atoms): 2 to 13 s each on one shared H100.", "rev-vdW-DF2 relaxation of a slab in our DFT code, 10 runs (120 to 123 atoms): 285 to 1,091 s each on 16 vCPUs (AMD EPYC, Intel Xeon).", "rev-vdW-DF2 single point on a slab in our DFT code, with a search for lower electronic states, 3 runs (120 to 123 atoms): 163 to 279 s each on 32 vCPUs (AMD EPYC).", "a search for a fragment's poses with the learned potential PET-MAD (123 atoms): 1,461 s on 16 vCPUs (Intel Xeon).", "r²SCAN+rVV10 single point on a slab in our DFT code, with a search for lower electronic states, 2 runs (120 to 123 atoms): 279 to 358 s each on 16 vCPUs (AMD EPYC, Intel Xeon).", "rev-vdW-DF2 single point on a slab in our DFT code, with a search for lower electronic states, 3 runs (120 to 123 atoms): 83 to 205 s each on 16 vCPUs (AMD EPYC, Intel Xeon).", "optB88-vdW single point on a slab in our DFT code, with a search for lower electronic states, 2 runs (120 to 123 atoms): 299 to 328 s each on 32 vCPUs (AMD EPYC, Intel Xeon).", "RPBE single point on a slab in our DFT code, with a search for lower electronic states, 2 runs (120 to 123 atoms): 971 to 1,202 s each on 32 vCPUs (Intel Xeon).", "rev-vdW-DF2 force constants of an adsorbate by finite differences in our DFT code (123 atoms): 2,889 s on 16 vCPUs (Intel Xeon)."]}